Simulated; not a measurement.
{"formula": "Cr2Mn2Fe2GeSi", "space_group": "P-4m2", "property": "electric field gradients and quadrupole couplings", "method": {"name": "r²SCAN", "program": "dft", "known_error": "In our tests on 74 crystals, none a known magnet or with a U, 83 quadrupole couplings lay typically 10% from the measured ones, but small ones can be far off, and in four salts with nearly degenerate d orbitals Fe's Mössbauer splittings were mostly 1.6 to 3 times too large."}, "notes": ["The gradients are for atoms at rest. Vzz is the tensor's principal value of largest size. A coupling is the size of eQVzz/h, for the isotope's tabulated quadrupole moment Q (Stone, IAEA, INDC(NDS)-0833, 2021). A site's number counts its element's sites in the structure's order.", "The gradients are those of the magnetic state, whose order, uneven filling of the orbitals or slight distortion can give a site a gradient or an asymmetry that the structure's symmetry forbids. Where it makes a site's atoms differ, the largest is given. An NQR line leaves out the hyperfine field of that order, which would split it.", "The remaining notes are on the crystal's structure and ground state.", "r²SCAN puts the magnetic metals Cr, Fe and Co too low in energy beside many of their compounds, so one that has been made can seem unstable, most of all where that element is among its competing phases.", "r²SCAN can give a metal moments that are too large, or that the real one lacks, and can choose the wrong order."], "caution": "The crystal's structure or ground state is in some doubt; see the notes after the results.", "values": {"sites": {"Cr1": {"Vzz_1e21_V_per_m2": -1.03, "asymmetry": 0.0, "isotope": "53Cr", "quadrupole_coupling_size_MHz": 3.72, "highest_NQR_line_MHz": 1.86}, "Cr2": {"Vzz_1e21_V_per_m2": 0.28, "asymmetry": 0.0, "isotope": "53Cr", "quadrupole_coupling_size_MHz": 1.01, "highest_NQR_line_MHz": 0.506}, "Mn": {"Vzz_1e21_V_per_m2": 1.97, "asymmetry": 0.49, "Vzz_axis": "along c", "isotope": "55Mn", "quadrupole_coupling_size_MHz": 15.7, "highest_NQR_line_MHz": 4.52}, "Fe": {"Vzz_1e21_V_per_m2": 6.14, "asymmetry": 0.28}, "Ge": {"Vzz_1e21_V_per_m2": 5.43, "asymmetry": 0.0, "isotope": "73Ge", "quadrupole_coupling_size_MHz": 25.7, "highest_NQR_line_MHz": 4.29}, "Si": {"Vzz_1e21_V_per_m2": 0.96, "asymmetry": 0.0}}}, "structure": {"cell": {"a": 3.733, "c": 7.456}, "sites": [["Cr", "1a", 0, 0, 0], ["Cr", "1c", 0.5, 0.5, 0.5], ["Mn", "2g", 0, 0.5, 0.2562], ["Fe", "2g", 0, 0.5, 0.7408], ["Ge", "1b", 0.5, 0.5, 0], ["Si", "1d", 0, 0, 0.5]], "relaxed_in": "r²SCAN", "starting_structure": "a calculated one from the Open Quantum Materials Database"}, "ground_state": {"method": "r²SCAN", "program": "dft", "energy_above_hull_meV_per_atom": 112, "magnetic_order": "ferrimagnetic"}, "notes_on_the_results": {"notes": ["By Löwdin's projections, Mn's d orbitals hold 5.75 electrons, and dxy + dx²−y² − (dxz + dyz)/2 − dz² is +0.08, with z along the axis of Vzz. These counts move charge from anions to cations, so they compare only between sites with like neighbours, and to about 0.03 electron. A positive imbalance makes Vzz more positive, but uneven p orbitals, which aren't counted, often outweigh it.", "At Cr1, Cr2, Fe, Ge and Si, a coarser mesh of k-points may change the gradient by up to a quarter, or by 0.04 × 10²¹ V/m² where it is small.", "The remaining notes are on the crystal's structure and ground state.", "The crystal's relaxation moved far from the starting structure."]}, "run_times": {"this_property": ["r²SCAN single point with electric field gradients, 2 runs (8 atoms, spin-polarised): 70 s (1,728 k-points) and 2.1 min (3,872 k-points) on 16 vCPUs (AMD EPYC).", "r²SCAN single point (8 atoms, 968 k-points, spin-polarised): 3.1 min on 4 vCPUs (AMD EPYC).", "Together these used 65 vCPU-minutes."]}}